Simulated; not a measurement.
{"formula": "Cu3TaS4", "space_group": "P-43m", "property": "lattice thermal conductivity", "of": {"temperature_K": 300}, "method": {"name": "the phonons' Boltzmann equation with three-phonon, four-phonon and isotope scattering, and wave-like tunnelling between branches, on forces from r²SCAN", "program": "The DFT code, phono3py 4.13 and FourPhonon 1.3, with our own scripts for the force constants", "known_error": "In our test of r²SCAN near 300 K on 44 crystals that are bonded in three dimensions, it lay typically 13% above single crystals' measured values and 50% above polycrystals', and one in ten was off by a factor of 2."}, "notes": ["The crystal is taken as perfectly ordered, and any mixing of its elements on one kind of site, as in a solid solution, would usually lower the conductivity, and greatly if their masses differ widely.", "The conductivity is a mean over directions, for the perfect lattice as it is at 0 K, whether or not that survives to this temperature.", "The force constants were fitted to the forces in 78 randomly displaced supercells, with Born charges found by perturbation theory with r²SCAN.", "The strongest bonds set the cubic forces' share, which says little of a loosely held atom.", "The carriers' medians are weighted by the heat that each mode carries, and that of the free path needn't be the product of the other two. These medians follow whichever modes still carry the heat, so more scattering can raise them.", "Branches are counted from the lowest at each wavevector.", "The phonons' mesh has 1,331 wavevectors, and a listed mode's share of the heat is that of all its equivalent wavevectors together. The modes nearest Γ also stand for the longer waves that the mesh misses, so their shares, and those of the lowest frequencies, depend on the mesh.", "Tunnelling between branches is in the conductivity, and is left out of the shares of the heat and of the medians.", "The grains' walls are taken to scatter every phonon.", "Wavevectors q are in the reciprocal axes of the conventional cell.", "The values leave out spin–orbit coupling.", "The remaining notes are on the crystal's structure and ground state.", "r²SCAN puts Cu's and Ag's filled d levels too high, so such a compound's gap is typically 0.6 to 1.1 eV too narrow, and can close."], "structure": {"cell": {"a": 5.493}, "sites": [["Cu", "3c", 0, 0.5, 0.5], ["Ta", "1b", 0.5, 0.5, 0.5], ["S", "4e", 0.2576, 0.2576, 0.2576]], "relaxed_in": "r²SCAN", "starting_structure": "a calculated one from the Materials Project"}, "values": {"conductivity_W_per_m_K": 4.9, "isotopically_pure_conductivity_W_per_m_K": 5.0, "conductivity_in_100_nm_grains_W_per_m_K": 2.7, "frequency_below_which_heat_is_carried_in_100_nm_grains_cm-1": {"50%": 50, "90%": 78}, "percent_of_heat_by_the_lowest_three_branches_in_100_nm_grains": 87, "lattice_thermal_diffusivity_mm2_per_s": 2.7, "isochoric_heat_capacity_MJ_per_m3_K": 1.81, "heat_carriers": {"median_free_path_nm": 74, "median_speed_km_per_s": 1.9, "median_lifetime_ps": 23, "percent_of_heat_capacity_that_carries_half_the_heat": 0.7}, "frequency_below_which_heat_is_carried_cm-1": {"50%": 38, "90%": 71}, "percent_of_heat_by_frequency_cm-1": {"0 to 20": 18, "20 to 30": 23, "30 to 40": 9, "40 to 50": 16, "50 to 60": 16, "60 to 70": 7, "70 to 80": 5, "80 to 90": 2, "over 90": 3}, "percent_of_heat_by_branch": {"1": 29, "2": 33, "3": 30, "4": 4, "5": 1, "6": 1, "7 to 24": 2}, "modes_that_carry_the_most_heat": [{"branch": 2, "at": "q = (1/11, 0, 0)", "equivalent_wavevectors": 6, "frequency_cm-1": 11, "speed_km_per_s": 1.9, "lifetime_ps": 420, "percent_of_heat": 6.9}, {"branch": 1, "at": "q = (1/11, 0, 0)", "equivalent_wavevectors": 6, "frequency_cm-1": 11, "speed_km_per_s": 1.9, "lifetime_ps": 420, "percent_of_heat": 6.9}, {"branch": 3, "at": "q = (1/11, 0, 0)", "equivalent_wavevectors": 6, "frequency_cm-1": 24, "speed_km_per_s": 4.3, "lifetime_ps": 87, "percent_of_heat": 6.7}, {"branch": 1, "at": "q = (1/11, 1/11, 0)", "equivalent_wavevectors": 12, "frequency_cm-1": 16, "speed_km_per_s": 2.0, "lifetime_ps": 150, "percent_of_heat": 4.4}, {"branch": 3, "at": "q = (1/11, 1/11, 0)", "equivalent_wavevectors": 12, "frequency_cm-1": 30, "speed_km_per_s": 3.6, "lifetime_ps": 45, "percent_of_heat": 4.3}, {"branch": 2, "at": "q = (1/11, 1/11, 0)", "equivalent_wavevectors": 12, "frequency_cm-1": 22, "speed_km_per_s": 2.7, "lifetime_ps": 72, "percent_of_heat": 3.9}, {"branch": 3, "at": "q = (2/11, 1/11, 0)", "equivalent_wavevectors": 24, "frequency_cm-1": 48, "speed_km_per_s": 3.5, "lifetime_ps": 22, "percent_of_heat": 3.2}, {"branch": 3, "at": "q = (2/11, 1/11, 1/11)", "equivalent_wavevectors": 24, "frequency_cm-1": 50, "speed_km_per_s": 3.3, "lifetime_ps": 24, "percent_of_heat": 2.9}], "heat_capacity_weighted_anharmonic_linewidth_percent_of_frequency": 2.4, "cubic_forces_at_classical_thermal_displacements_percent_of_harmonic": 18, "four_phonon_percent_of_heat_carrying_phonons_scattering": 11, "tunnelling_percent_of_conductivity": 2}, "ground_state": {"method": "r²SCAN", "program": "dft", "energy_above_hull_meV_per_atom": 0, "magnetic_order": "none"}, "notes_on_the_results": {"notes": ["The conductivity would be 14% higher without four-phonon scattering, and 1% lower in the relaxation-time approximation.", "Our own correction for the longest sound waves, which phono3py's mesh samples poorly, gives 14% of the conductivity.", "Tunnelling isn't calculated again for the mean values without four-phonon scattering, with one isotope of each element and in grains, but is held at 0.09 W/(m K).", "By the fitted force constants, the lowest optical mode at Γ is 85 cm⁻¹, with 90% of its kinetic energy on Cu; and the lowest mode of the waves that double the cell, at X, is 43 cm⁻¹, moving the atoms mostly across the wavevector, with 39% of its kinetic energy on Cu, 38% on Ta and 23% on S.", "A separate calculation of its harmonic spectrum, by frozen waves, found no imaginary mode at its own wavevectors."]}, "run_times": {"this_property": ["Drawing of randomly displaced supercells: 1 s on 4 vCPUs (AMD EPYC).", "r²SCAN single point, 48 runs: from 8 s (40 atoms, 9 k-points) to 18 s (40 atoms, 18 k-points) on 16 vCPUs (AMD EPYC), summing to 10 min.", "r²SCAN single point, 34 runs: from 16 s (24 atoms, 9 k-points) to 38 s (32 atoms, 12 k-points) on 4 vCPUs (AMD EPYC), summing to 16 min.", "r²SCAN DFPT permittivity and Born charges with their ground state (8 atoms, 5×5×5 k-mesh, further k-points of its own for the field's response): 19 s on 4 vCPUs (AMD EPYC).", "phono3py and FourPhonon, phonon Boltzmann transport with three-phonon scattering and randomly sampled four-phonon processes, after a fit of force constants to given forces (8 atoms, 1,331 three-phonon q-points): 44 s on 16 vCPUs (Intel Xeon).", "Together these used 4.0 vCPU-hours."]}}